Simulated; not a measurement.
{"formula": "SrCaRu2Si4", "space_group": "Pm", "property": "core-level shift in X-ray photoemission", "of": {"line": "Si 2p", "reference": "silicon, in space group 227"}, "method": {"name": "r²SCAN without spin–orbit coupling, with a core electron lifted to the Fermi level on one atom in a supercell of 32 atoms, and the valence electrons relaxed (ΔSCF). Our own script subtracts the reference crystal's result", "program": "VASP 6.6.1, with our DFT code and pydefect 0.10.1 for a charged supercell's images", "known_error": "In our tests on 43 lines of metals it missed the measured shifts by 0.3 eV on average, and Pd's and Pt's in intermetallics were about 0.6 too high."}, "notes": ["The reference is counted from its valence band's top, so the shift is higher than it would be from its Fermi level, by up to its gap. The reference's hole is corrected for its periodic images, and that is subtracted with it.", "The sites of Si are numbered as the structure lists them, and a value without a site is the mean over its atoms.", "A positive shift is a higher binding energy than the reference's. The initial-state part is from the level's depth in the ground state, and the screening part is positive where the hole is screened less well than in the reference. Satellites, vibrations and surfaces are left out.", "The level's depth is from the crystal's own cell, and the screening part from two runs of the supercell with the same settings, with the hole and without. There the hole's atom is a species of its own, and the others may have softer PAW files.", "The reference was calculated at its measured structure."], "structure": {"cell": {"a": 4.582, "b": 3.994, "c": 8.355, "beta": 102.56}, "sites": [["Sr", "1a", 0, 0, 0], ["Ca", "1b", 0.1582, 0.5, 0.3949], ["Ru", "1a", 0.6969, 0, 0.5796], ["Ru", "1b", 0.456, 0.5, 0.8048], ["Si", "1a", 0.2458, 0, 0.6822], ["Si", "1a", 0.6101, 0, 0.2886], ["Si", "1b", 0.5477, 0.5, 0.1068], ["Si", "1b", 0.9075, 0.5, 0.6997]], "relaxed_in": "r²SCAN", "starting_structure": "a calculated one from the Open Quantum Materials Database"}, "values": {"binding_energy_from_the_fermi_level_eV": 98.67, "binding_energy_shift_eV": -0.12, "initial_state_part_eV": 0.2, "screening_part_eV": -0.32, "binding_energy_from_the_fermi_level_by_site_eV": {"Si1": 98.83, "Si2": 98.56, "Si3": 98.48, "Si4": 98.8}, "binding_energy_shift_by_site_eV": {"Si1": 0.04, "Si2": -0.23, "Si3": -0.31, "Si4": 0.01}, "initial_state_part_by_site_eV": {"Si1": 0.26, "Si2": 0.19, "Si3": 0.11, "Si4": 0.23}, "screening_part_by_site_eV": {"Si1": -0.22, "Si2": -0.41, "Si3": -0.42, "Si4": -0.22}, "counted_from": "the Fermi level", "reference_counted_from": "the valence band's top"}, "ground_state": {"method": "r²SCAN", "program": "our DFT code", "energy_above_hull_meV_per_atom": 11, "magnetic_order": "none"}, "run_times": {"this_property": ["Our DFT code, r²SCAN DFPT permittivity and Born charges with their ground state (2 atoms, 9×9×9 k-mesh, further k-points of its own for the field's response): 3 s on 4 vCPUs (AMD EPYC).", "pydefect, image-charge correction: 2 s on 4 vCPUs (AMD EPYC).", "Its runs, timed or not, include those on its reference."]}}